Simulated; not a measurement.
{"formula": "K2ThSnS4", "space_group": "P2/m", "property": "electric field gradients and quadrupole couplings", "method": {"name": "r²SCAN+rVV10", "program": "dft", "known_error": "In our tests on 74 crystals, 83 quadrupole couplings of various elements lay typically 10% from the measured ones, and within 25% four times in five, though small ones can be far off."}, "notes": ["The gradients are for atoms at rest. Vzz is the tensor's principal value of largest size. A coupling is the size of eQVzz/h, for the isotope's tabulated quadrupole moment Q (Stone, IAEA, INDC(NDS)-0833, 2021). A site's number counts its element's sites in the structure's order.", "Spin–orbit coupling is left out, which can move the gradients at and beside Th and Sn. In our tests it moved some heavy elements' by next to nothing, and Bi's in Bi₂Se₃ by over half.", "We haven't compared a gradient at Th with measurement, so the known error doesn't cover it.", "The remaining notes are on the crystal's structure and ground state.", "The gap in r²SCAN+rVV10 is typically 20 to 30% too narrow, by our tests."], "structure": {"cell": {"a": 7.33, "b": 4.197, "c": 7.562, "beta": 108.18}, "sites": [["K", "1a", 0, 0, 0], ["K", "1e", 0.5, 0.5, 0], ["Th", "1f", 0, 0.5, 0.5], ["Sn", "1g", 0.5, 0, 0.5], ["S", "2m", 0.2259, 0, 0.7088], ["S", "2n", 0.2474, 0.5, 0.2906]], "relaxed_in": "r²SCAN+rVV10", "starting_structure": "a calculated one from the Alexandria database"}, "values": {"sites": {"K1": {"Vzz_1e21_V_per_m2": -1.48, "asymmetry": 0.36, "Vzz_axis": "at 48° to its shortest bond (to S)", "isotope": "39K", "quadrupole_coupling_size_MHz": 2.16, "highest_NQR_line_MHz": 1.1}, "K2": {"Vzz_1e21_V_per_m2": -1.0, "asymmetry": 0.63, "Vzz_axis": "at 50° to its shortest bond (to S)", "isotope": "39K", "quadrupole_coupling_size_MHz": 1.46, "highest_NQR_line_MHz": 0.779}, "Th": {"Vzz_1e21_V_per_m2": 20.3, "asymmetry": 0.7, "isotope": "229Th", "quadrupole_coupling_size_MHz": 1528, "highest_NQR_line_MHz": 425}, "Sn": {"Vzz_1e21_V_per_m2": 2.63, "asymmetry": 0.3}, "S1": {"Vzz_1e21_V_per_m2": 2.68, "asymmetry": 0.02, "isotope": "33S", "quadrupole_coupling_size_MHz": 4.49, "highest_NQR_line_MHz": 2.25}, "S2": {"Vzz_1e21_V_per_m2": -4.19, "asymmetry": 0.02, "isotope": "33S", "quadrupole_coupling_size_MHz": 7.04, "highest_NQR_line_MHz": 3.52}}}, "ground_state": {"method": "r²SCAN+rVV10", "program": "dft", "energy_above_hull_meV_per_atom": 34, "magnetic_order": "none"}, "run_times": {"this_property": ["r²SCAN+rVV10 single point with electric field gradients (8 atoms, 168 k-points): 24 s on 4 vCPUs (Intel Xeon)."]}}